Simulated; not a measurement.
{"formula": "Cs2AuTaSe4", "space_group": "Fddd", "property": "Mössbauer parameters", "of": {"nucleus": "197Au"}, "method": {"name": "r²SCAN+rVV10", "program": "dft", "known_error": "Those of linear gold(I) were 11 to 38% too small, and those of square-planar gold(III) up to 1.9 mm/s off, most of all where the measured one is near zero."}, "notes": ["Spin–orbit coupling is left out, which can move the gradients at and beside Au and Ta. In our tests it moved some heavy elements' by next to nothing, and Bi's in Bi₂Se₃ by over half.", "The remaining notes are on the crystal's structure and ground state.", "The gap in r²SCAN+rVV10 is typically 20 to 30% too narrow, by our tests."], "structure": {"origin_choice": 2, "cell": {"a": 5.956, "b": 14.503, "c": 24.95}, "sites": [["Cs", "16g", 0.125, 0.125, 0.3027], ["Au", "8a", 0.125, 0.125, 0.125], ["Ta", "8b", 0.125, 0.125, 0.625], ["Se", "32h", 0.099, 0.2752, 0.8183]], "relaxed_in": "r²SCAN+rVV10", "starting_structure": "a calculated one from the Alexandria database"}, "values": {"sites": {"Au": {"isomer_shift_mm_per_s": null, "quadrupole_splitting_mm_per_s": -1.46, "Vzz_1e21_V_per_m2": -13.7, "asymmetry": 0.15, "Vzz_axis": "along a"}}}, "ground_state": {"method": "r²SCAN+rVV10", "program": "dft", "energy_above_hull_meV_per_atom": 8, "magnetic_order": "none"}, "notes_on_the_results": {"notes": ["The parameters are for atoms at rest. Velocities are for the γ ray of 77.3 keV. The splitting has the sign of eQVzz, for the ground level's tabulated quadrupole moment Q of +547 mb (Stone, IAEA, INDC(NDS)-0833, 2021).", "At Au the isomer shift comes out as −0.93 mm/s.", "By Löwdin's projections in the DFT code, Au's d orbitals hold 9.68 electrons, and dxy + dx²−y² − (dxz + dyz)/2 − dz² is +0.06, with z along the axis of Vzz. These counts move charge from anions to cations, so they compare only between sites with like neighbours, and to about 0.03 electron. A positive imbalance makes Vzz more positive, but uneven p orbitals, which aren't counted, often outweigh it.", "The isomer shift is against a source in Pt, from the density at the nucleus by a straight line that is fitted to the measured shifts of 12 sites. It misses those by nearly a fifth of their range, so the shift isn't given as a value."]}, "run_times": {"this_property": ["r²SCAN+rVV10 single point with electric field gradients (16 atoms, 80 k-points): 28 s on 4 vCPUs (Intel Xeon).", "r²SCAN+rVV10 single point (16 atoms, 80 k-points): 14 s on 16 vCPUs (AMD EPYC).", "Together these used 5.6 vCPU-minutes."]}}